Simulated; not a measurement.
{"film": "amorphous InGaZnO₄ (cooled at 270 K/ps)", "defect": "an oxygen vacancy", "method": "Plane-wave PAW DFT in VASP 6.6.1, with the potentials In_d, Ga_d_GW, Zn, O and H, at 450 eV, in a periodic amorphous cell of about 72 metal atoms, made self-consistent at the one k-point (¼, ¼, ¼). Each run begins with a rough one in PBEsol, which in a charged cell gives a BRMIX warning, as it starts from neutral atoms. Every run is a single point at a structure that r²SCAN relaxed in our DFT code, in a cell that a learned potential had quenched. A defect's structure is a minimum from a search about one site. It needn't be the lowest there, nor its charge the stable one. The cell has one defect for about 100 O, and a uniform background cancels any charge. Its O are matched to the perfect film's by the least movement, which also names any vacant site, and a distance from the defect is from the nearest of that site and its H. r²SCAN and LAK are meta-GGAs, and HSE06 is a screened hybrid. A quadrupole coupling, as NMR sees it, is C_Q = eQV_zz/h, where V_zz is the largest principal value in size of the electric field gradient at the nucleus, with the atoms at rest and no spin. η is that tensor's asymmetry, from 0 to 1, and near 1 the sign of C_Q means little. Q is 2.85783 for ²H, −25.58 for ¹⁷O, 772 for ¹¹⁵In, 107 for ⁷¹Ga and 122 for ⁶⁷Zn, in mb (Pyykkö, Mol. Phys. 116, 1328, 2018), the last good to 8%. The cores are frozen, so their polarisation is left out. The atoms described are any H, any hydroxyl's O, the nearest metal to any H on metal and, where electrons are trapped, the nearby metal or pair of metals whose spheres gain most s electrons in r²SCAN. Beside an H, those must also match the metals that hold the electrons in our DFT code. If that leaves no O or no metal, the most changed one is added, which is that within 4 Å whose 1s level the defect moves most, up or down. In, Ga and Zn count as bonded to O within 2.65, 2.35 and 2.5 Å, and to H within 2.45, 2.2 and 2.25, and H to O within 1.3.", "film's_making": "The film is modelled by 8 cubic, periodic and stoichiometric cells of 168 atoms, with no surface and no hydrogen of their own. A learned potential cooled each from a melt, at 270 K/ps from 1,900 to 700 K, at no pressure. r²SCAN relaxed the cells to zero pressure, though a cube keeps a shear stress of about 1 GPa, and aged them: it put a vacancy (neutral, and +2) or a proton at each O, or a hydride beside each metal atom, relaxed, undid that and relaxed again, and kept any form that was over 0.04 eV lower with no O–O or metal–metal bond. A wider search can still find lower ones. A sputtered or ALD film isn't made so, and its structure may differ.", "known_errors": "Against PySCF's r²SCAN with all electrons in 11 small molecules, the gradients at In, Ga and Zn were on average 10 to 12% too small with the usual potentials, and 2 to 4% with semicore ones, which free the next s and p shells. With either they were about 4% too small at O, and 3% too large at H. In four cells of amorphous InGaZnO₄, semicore potentials raised In's by 10%, Ga's by 9% and Zn's by 4%. No value here is corrected for that. In five defects' cells with the usual potentials, a cutoff of 600 eV or four k-points moved an element's in r²SCAN by under 1% on average. No larger cell was tried, and no second code has repeated a film.", "lab_check": "Against seven measured couplings of Zn, Ga and O in crystalline oxides and hydroxides, r²SCAN's median miss was 20%, which misses our bar of 15%, LAK's 20% and HSE06's 18%. r²SCAN's were 20 to 26% too small at three Ga, 43% at the one Zn, and up to 17% too large at three O. With semicore potentials, which we tried afterwards, its median miss was 18%. We found none at In or H, or in a film.", "series": "Quadrupole couplings: oxygen vacancies in amorphous InGaZnO₄ (cooled at 270 K/ps)", "cell": {"name": "cell 7, site 145", "atoms_with_no_defect": "In24 Ga24 Zn24 O96", "side_Å": 12.9, "film's_density_g/cm³": 5.75}, "charge": "0", "metals_about_the_vacant_site_in_the_perfect_film": "In2GaZn", "atoms_within_4_Å_of_the_defect_or_described_below,_by_their_numbers_in_this_cell,_xyz_in_Å": "the vacant site: 0.00 0.00 0.00; Zn 63: 1.33 0.50 -1.13; In 6: 1.07 0.39 1.46; O 157: 0.48 -0.81 -2.31; O 98: -0.19 2.24 1.29; In 9: -1.97 1.89 -0.02; O 165: -0.28 2.37 -1.33; O 120: 1.43 -2.77 -0.17; O 109: -3.06 0.19 -0.59; O 124: -0.22 0.26 3.13; O 89: -1.35 -2.52 -1.34; Ga 26: 0.57 -2.70 -1.82; Ga 35: 0.40 3.46 0.08; O 138: 2.75 -1.10 1.90; In 10: -2.54 -1.07 -2.20; O 74: 3.29 -0.69 -1.12; Ga 31: 2.99 -1.91 0.25; O 95: -1.01 -2.54 2.63; O 113: -2.65 1.95 2.09; O 150: 2.46 1.56 2.64; O 103: 2.99 1.93 -1.71", "about_this_form": ["In r²SCAN this form's highest filled level lies 0.3 to 0.7 eV under the conduction edge. ", "The film doesn't go back once this defect is undone, so its changes include a lasting rearrangement."], "nuclei": [{"nucleus": "¹⁷O of atom 89", "is": "the most changed O within 4 Å", "neighbours_(and_how_many_O_each_metal_has)": "Ga at 1.99 Å (5 O), In at 2.06 Å (4 O), In at 2.07 Å (5 O)", "from_the_defect_Å": 3.16, "in_the_perfect_film": "Ga at 1.84 Å (4 O), In at 2.12 Å (4 O), In at 2.16 Å (5 O)", "moved_from_there_Å": 0.27, "in_the_perfect_film_in_r²SCAN": {"C_Q_MHz": 5.58, "η": 0.14}, "C_Q_MHz": {"r²SCAN": 5.54, "LAK": 5.09, "HSE06": 5.81}, "η": {"r²SCAN": 0.35, "LAK": 0.33, "HSE06": 0.38}}, {"nucleus": "¹¹⁵In of atom 6", "is": "a metal with a share of the trapped electrons", "neighbours": "O at 2.12, 2.17, 2.24 and 2.29 Å; nearest metal Zn at 2.60 Å", "from_the_defect_Å": 1.85, "in_the_perfect_film": "O at 2.05, 2.08, 2.09, 2.15 and 2.20 Å; nearest metal Zn at 3.18 Å", "moved_from_there_Å": 0.28, "s_electrons_gained_in_r²SCAN": 0.16, "in_the_perfect_film_in_r²SCAN": {"C_Q_MHz": 186, "η": 0.95}, "C_Q_MHz": {"r²SCAN": -349, "LAK": -358, "HSE06": -377}, "η": {"r²SCAN": 0.51, "LAK": 0.48, "HSE06": 0.48}}, {"nucleus": "⁶⁷Zn of atom 63", "is": "a metal with a share of the trapped electrons", "neighbours": "O at 1.97, 2.26, 2.29 and 2.47 Å; nearest metal In at 2.60 Å", "from_the_defect_Å": 1.82, "in_the_perfect_film": "O at 1.97, 2.06, 2.08, 2.11 and 2.28 Å; nearest metal Zn at 2.77 Å", "moved_from_there_Å": 0.9, "s_electrons_gained_in_r²SCAN": 0.1, "in_the_perfect_film_in_r²SCAN": {"C_Q_MHz": -15.4, "η": 0.45}, "C_Q_MHz": {"r²SCAN": -21.2, "LAK": -22.1, "HSE06": -22.3}, "η": {"r²SCAN": 0.46, "LAK": 0.47, "HSE06": 0.48}}], "other_atoms_within_4_Å": {"columns": "the atom (and its neighbours), its distance from the defect in Å, C_Q in MHz in the perfect film in r²SCAN, the same here in r²SCAN, LAK and HSE06, and η here in r²SCAN", "rows": ["O 157 (Ga2Zn) 2.50 4.55 4.95 4.73 5.10 0.34", "O 98 (In3Ga) 2.59 -2.65 2.61 2.58 2.82 0.68", "In 9 (5 O, was 6 O) 2.73 143 -142 -139 -149 0.81", "O 165 (InGa2Zn) 2.73 -2.03 2.53 2.44 2.71 0.25", "O 120 (Ga2Zn) 3.12 5.65 5.28 4.93 5.47 0.64", "O 109 (In2Ga) 3.12 6.02 6.19 5.67 6.48 0.24", "O 124 (In2Ga) 3.15 5.67 5.53 5.11 5.80 0.29", "Ga 26 (5 O, was 4 O) 3.30 14.4 -5.5 -5.4 -5.5 0.68", "Ga 35 (4 O) 3.49 22.2 21.7 21.6 22.4 0.16", "O 138 (In2GaZn) 3.52 3.50 -3.32 -3.14 -3.56 0.29", "In 10 (4 O) 3.52 189 -139 -137 -144 0.78", "O 74 (Ga2Zn2, was Ga2Zn) 3.54 4.66 3.34 3.19 3.51 0.67", "Ga 31 (4 O) 3.55 12.0 -8.9 -8.8 -9.3 0.62", "O 95 (InGaZn) 3.79 3.44 3.50 3.31 3.63 0.38", "O 113 (In2Ga) 3.90 3.85 4.12 3.82 4.30 0.67", "O 150 (InZn3) 3.93 2.77 -2.60 -2.46 -2.63 0.64", "O 103 (Ga2Zn2) 3.95 2.78 2.81 2.76 2.88 0.91"]}, "run_times": ["r²SCAN ground state, with core levels and field gradients, in VASP, 2 runs (167 to 168 atoms): 515 to 680 s each on 16 vCPUs (AMD EPYC).", "LAK ground state, with core levels and field gradients, in VASP (167 atoms): 862 s on 16 vCPUs (AMD EPYC).", "HSE06 ground state, with core levels and field gradients, in VASP (167 atoms): 3,977 s on 16 vCPUs (AMD EPYC)."]}